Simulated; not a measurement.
{"formula": "LiTlCuF6", "space_group": "C2/c", "property": "electric field gradients and quadrupole couplings", "method": {"name": "r²SCAN+U (U = 3 eV on Cu)", "program": "dft", "known_error": "In our tests on 74 crystals, none a known magnet or with a U, 83 quadrupole couplings lay typically 10% from the measured ones, but small ones can be far off, and in four salts with nearly degenerate d orbitals Fe's Mössbauer splittings were mostly 1.6 to 3 times too large."}, "notes": ["The gradients are for atoms at rest. Vzz is the tensor's principal value of largest size. A coupling is the size of eQVzz/h, for the isotope's tabulated quadrupole moment Q (Stone, IAEA, INDC(NDS)-0833, 2021). A site's number counts its element's sites in the structure's order.", "Spin–orbit coupling is left out, which can move the gradients at and beside Tl. In our tests it moved some heavy elements' by next to nothing, and Bi's in Bi₂Se₃ by over half.", "We haven't compared a gradient at Tl with measurement, so the known error doesn't cover it.", "The gradients are those of the magnetic state, whose order, uneven filling of the orbitals or slight distortion can give a site a gradient or an asymmetry that the structure's symmetry forbids. Where it makes a site's atoms differ, the largest is given. An NQR line leaves out the hyperfine field of that order, which would split it.", "The remaining notes are on the crystal's structure and ground state.", "In our tests on five chlorides and bromides, the gap in r²SCAN with a U was up to 1.5 eV too narrow. We have tested no fluoride, whose gap may be several eV too narrow.", "r²SCAN+U can choose the wrong magnetic order, or give one to a crystal that really has none.", "Where Cu is beyond divalent, the gap and the moments can be false: r²SCAN with a U gave both to LaCuO₃, whose films are paramagnetic metals (Wang et al., arXiv:2504.07369, 2025).", "With a U, an order of the d orbitals can distort a crystal far more than it really does."], "caution": "The crystal's structure or ground state is in some doubt; see the notes after the results.", "values": {"sites": {"Li": {"Vzz_1e21_V_per_m2": -0.054, "asymmetry": 0.61, "isotope": "7Li", "quadrupole_coupling_size_MHz": 0.052, "highest_NQR_line_MHz": 0.028}, "Tl": {"Vzz_1e21_V_per_m2": 13.7, "asymmetry": 0.26}, "Cu": {"Vzz_1e21_V_per_m2": 29.0, "asymmetry": 0.04, "Vzz_axis": "towards a neighbouring F", "isotope": "63Cu", "quadrupole_coupling_size_MHz": 154, "highest_NQR_line_MHz": 77.2}, "F1": {"Vzz_1e21_V_per_m2": 11.6, "asymmetry": 0.47}, "F2": {"Vzz_1e21_V_per_m2": 11.9, "asymmetry": 0.4}, "F3": {"Vzz_1e21_V_per_m2": 10.8, "asymmetry": 0.66}}}, "structure": {"cell": {"a": 5.022, "b": 9.06, "c": 9.512, "beta": 91.33}, "sites": [["Li", "4e", 0, 0.3383, 0.25], ["Tl", "4a", 0, 0, 0], ["Cu", "4e", 0, 0.668, 0.25], ["F", "8f", 0.1576, 0.4976, 0.1332], ["F", "8f", 0.1768, 0.17, 0.63], ["F", "8f", 0.1832, 0.1751, 0.1388]], "relaxed_in": "r²SCAN+U (U = 3 eV on Cu)", "starting_structure": "a calculated one from the Alexandria database"}, "ground_state": {"method": "r²SCAN+U", "program": "dft", "energy_above_hull_meV_per_atom": 18, "magnetic_order": "antiferromagnetic", "kind_of_order_is_decided_in_this_method": false}, "notes_on_the_results": {"notes": ["By Löwdin's projections, Cu's d orbitals hold 9.14 electrons, and dxy + dx²−y² − (dxz + dyz)/2 − dz² is +0.81, with z along the axis of Vzz. These counts move charge from anions to cations, so they compare only between sites with like neighbours, and to about 0.03 electron. A positive imbalance makes Vzz more positive, but uneven p orbitals, which aren't counted, often outweigh it.", "The remaining notes are on the crystal's structure and ground state.", "The crystal's relaxation began in space group P-31c with 18 atoms in the primitive cell, and didn't keep that symmetry.", "The magnetic order is undecided, since the lowest states are too close to rank with confidence.", "The gap depends on the order: in r²SCAN+U and on the same k-points, another state, with a net moment of 1.0 μB per formula unit, has a gap that is 0.11 eV narrower.", "The electrons with a U may settle in several states, and this is the lowest that a search found in this cell."]}, "run_times": {"this_property": ["r²SCAN+U single point with electric field gradients (18 atoms, 160 k-points, spin-polarised): 41 s on 16 vCPUs (Intel Xeon).", "r²SCAN+U single point (18 atoms, 160 k-points, spin-polarised): 57 s on 16 vCPUs (Intel Xeon).", "Together these used 26 vCPU-minutes."]}}